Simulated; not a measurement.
{"material": "A free film of polar orthorhombic (Pca2₁) ZrO2 with (001) faces, 6 layers of cations thick, at its crystal's own lattice, with 2 × (H2O taken up) on each face of the cell, with 1 × (H⁺ taken off on the polarisation's positive face and H⁺ added on its negative one) in the cell", "series": ["A free film of a compound in the phase polar orthorhombic (Pca2₁) with (001) faces, 6 layers of cations thick, at its crystal's own lattice, with 2 × (H2O taken up) on each face of the cell, with 1 × (H⁺ taken off on the polarisation's positive face and H⁺ added on its negative one) in the cell. What changes is the compound.", "A free film of polar orthorhombic (Pca2₁) ZrO2 with (001) faces, at its crystal's own lattice, with 2 × (H2O taken up) on each face of the cell, with 1 × (H⁺ taken off on the polarisation's positive face and H⁺ added on its negative one) in the cell. What changes is the thickness.", "A free film of polar orthorhombic (Pca2₁) ZrO2 with (001) faces, 6 layers of cations thick, at its crystal's own lattice, with n × (H2O taken up) on each face of the cell, with 1 × (H⁺ taken off on the polarisation's positive face and H⁺ added on its negative one) in the cell. What changes is the number n.", "A free film of polar orthorhombic (Pca2₁) ZrO2 with (001) faces, 6 layers of cations thick, at its crystal's own lattice, with 2 × (H2O taken up) on each face of the cell. What changes is what cancels the polarisation's bound charge."], "method": "Plane-wave PAW DFT in VASP 6.6.1, with static nuclei and a 600 eV cutoff, on a neutral periodic film of Zr12O28H8 with 14 Å of vacuum and a dipole correction. It was cut from the crystal's r²SCAN+rVV10 structure (indexed on a cell of 5.273, 5.062 and 5.085 Å at 90.0°, 90.0° and 90.0°), with a face of 5.062 × 5.273 Å at 90.0°. Energies are on a 2×2 k-mesh that is shifted off Γ. Levels are on a 2×2 one with Γ, which can miss a band's edge, and so are HSE06's energies, as differences from r²SCAN+rVV10's. One-shot HSE06 is HSE06's energy and levels on r²SCAN+rVV10's orbitals, without self-consistency. There is no vibrational energy, substrate or electrode. The learned potential PET-MAD, with an electrostatic term of ours, relaxed 1086 arrangements of a face on 1 cut of the crystal, with the inside held, and then 41 whole films. It also relaxed 2 starts made from the forms that like films take at another thickness or strain, in a smaller cell or in a like compound. With steps from PET-MAD, r²SCAN+rVV10 relaxed 3 structures, and this is the lowest that keeps the phase. The others ended +0.07 and +0.12 eV from it. No larger cell was searched, and no other phase unless this film or a like one fell into it. Every atom was free, with no symmetry. The other functionals' values are single points on that structure and on its crystal's. By our own marks, a film keeps its phase if at most a twentieth of its middle layers' bonds break, as few are new, and as vectors they lie within 0.35 Å of the crystal's on average. A bond that moves by over 1.2 Å counts as broken.", "known_errors": ["We have no measured energy for this sort of ending.", "The crystals' ionisation energies in HSE06, one-shot or self-consistent, against 9 from photoemission on oxides and GaN: 7% off on average (our mark is 10%), and 3 are too large in size; the changes between them are 71% off (mark 50%), and 24 of 27 go the right way. This missed our marks.", "A search with twice the effort, from another seed, found a lower form, by over 0.02 J/m², in 3 of 34 films with an ending or moved ions that keep their phase. The largest gain was 0.09 J/m², or 8% of their mean surface energy.", "The records give the forms so found, but a film with no such start may have missed as much.", "With hydrogen on the faces, the levels depend on which of several nearly tied arrangements is lowest. In 33 of our first 94 watered films with several forms, those within 0.1 eV of each other differed by over 0.5 eV in the vacuum's step, and by up to 1.9 eV, or 30% of an ionisation energy.", "In PBEsol, Quantum ESPRESSO's energies for each area differ from VASP's by 1.1% on average, in 82 of our bare films.", "On average over the 319 of our bare ZrO2 films that had both, one-shot HSE06 differs from self-consistent HSE06 by 0.2% in the energy for each area, +0.05 eV (+0.6%) in the ionisation energy and +0.12 eV (+2.4%) in the gap."], "doubts": ["Some of these results are doubtful; see the notes after them."], "thickness_at_the_crystal's_density_nm": 1.53, "r²SCAN+rVV10_phase": "Of the 42 bonds that its middle has as cut, it has broken 0, and it has made 0 new. As vectors they lie 0.03 Å from the crystal's. The coordination there is 6.8. So it keeps its phase.", "energies": {"about": "The film's energy over that of its crystal and the gases, for the area of its two faces, so it's their mean. The cell takes up 4 H2O, as free molecules at 0 K.", "surface_energy_J_per_m2": {"r²SCAN+rVV10": -0.195, "r²SCAN": -0.23, "PBEsol": -0.288, "LDA": -0.607, "one-shot HSE06": -0.101, "HSE06": -0.106}, "the_compound's_usual_phase": "monoclinic (P2₁/c)", "the_film's_energy_over_that_phase's_crystal_and_the_gases_meV_per_cation": {"r²SCAN+rVV10": -19.3, "r²SCAN": -13.8, "PBEsol": -27.8, "LDA": -128.5, "one-shot HSE06": 34.4, "HSE06": 33.3}, "its_own_crystal's_part_of_that_meV_per_cation": {"r²SCAN+rVV10": 34.8, "r²SCAN": 50.0, "PBEsol": 52.3, "LDA": 40.1, "one-shot HSE06": 62.4, "HSE06": 62.7}, "coverage": "7.49 × (H2O taken up) per nm²", "energy_of_the_change_from_the_bare_film_eV": {"for": "the whole cell", "r²SCAN+rVV10": -6.387, "r²SCAN": -5.518, "PBEsol": -5.537, "LDA": -7.679, "one-shot HSE06": -4.589, "HSE06": -4.604, "methods_agree_on_the_sign": "yes"}}, "r²SCAN+rVV10_stress": {"about": "The film's stress beyond its crystal's, as the mean of its two faces. It's positive where a face would shrink, and x is along the cell's first axis.", "surface_stress_N_per_m": {"xx": 0.16, "yy": -1.12, "xy": 1.02}}, "r²SCAN+rVV10_polarisation": {"the_crystal's_bound_charge_by_formal_charges": "0.91 e on each face of the cell (55 μC/cm²), positive on the bottom", "opposite_charge_of_the_moved_ions_e": 1, "cations'_mean_shift_against_the_anions_along_x_y_and_the_normal_A": {"in_the_crystal": [0.0, 0.0, -0.289], "in_the_film's_middle": [0.003, -0.002, -0.313]}, "about_that_shift": "The film's is the crystal's, plus the mean change in each middle cation's offset from the centre of the 8 anions that are its nearest in the unstrained crystal.", "that_shift_in_the_middle_along_the_crystal's_as_percent_of_it": 108}, "levels_eV": {"the_top's_vacuum_over_the_bottom's": {"r²SCAN+rVV10": -0.5, "r²SCAN": -0.5, "PBEsol": -0.46, "LDA": -0.46, "HSE06": -0.64}, "about_the_edges": "Against the vacuum beside each face. The film's own edges are its last filled and first empty levels, wherever in the film they lie. The crystal's edges are those of the bulk, placed by the mean potential at the middle layers' cations, so they leave out surface states and confinement.", "the_film's_own_edges": {"r²SCAN+rVV10": {"top": {"ionisation_energy": 5.53, "electron_affinity": 1.21}, "bottom": {"ionisation_energy": 6.04, "electron_affinity": 1.72}, "gap": 4.32}, "one-shot HSE06": {"top": {"ionisation_energy": 6.28, "electron_affinity": 0.73}, "bottom": {"ionisation_energy": 6.8, "electron_affinity": 1.25}, "gap": 5.56}, "HSE06": {"top": {"ionisation_energy": 6.15, "electron_affinity": 0.77}, "bottom": {"ionisation_energy": 6.79, "electron_affinity": 1.4}, "gap": 5.38}}, "the_crystal's_edges": {"r²SCAN+rVV10": {"top": {"ionisation_energy": 5.52, "electron_affinity": 1.14}, "bottom": {"ionisation_energy": 6.04, "electron_affinity": 1.66}, "gap": 4.38}, "one-shot HSE06": {"top": {"ionisation_energy": 6.27, "electron_affinity": 0.66}, "bottom": {"ionisation_energy": 6.79, "electron_affinity": 1.18}, "gap": 5.61}, "HSE06": {"top": {"ionisation_energy": 6.18, "electron_affinity": 0.68}, "bottom": {"ionisation_energy": 6.82, "electron_affinity": 1.31}, "gap": 5.51}}}, "r²SCAN+rVV10_structure": {"about": "Coordinations are Hoppe's effective ones, with their weighted bond lengths. An anion's charge is Bader's, with its hydrogens'. A face's anions are those down to 1.2 Å under its outer layer of cations.", "space_group_within_0.05_A": "P1", "its_cut_leaves_two_like_faces": false, "the_crystal": {"coordination": 6.8, "bond_A": 2.148, "bader_charge_e": 2.68, "anions": ["4 O on 3 cations at 2.12 Å, -1.33 e", "4 O on 4 cations at 2.19 Å, -1.35 e"]}, "layers_of_cations_from_the_top": {"coordination": [6.7, 6.7, 6.8, 6.8, 6.8, 6.7], "bond_A": [2.146, 2.148, 2.147, 2.148, 2.15, 2.147], "bader_charge_e": [2.69, 2.68, 2.68, 2.68, 2.68, 2.69]}, "spacings_between_them_A": [2.526, 2.544, 2.535, 2.528, 2.536], "their_changes_from_the_crystal's_percent": [-0.6, 0.1, -0.3, -0.6, -0.3], "each_face's_anions_and_any_foreign_ones_inside": {"top": ["2 O on 3 cations at 2.11 Å, -1.32 e", "1 O on 4 cations at 2.20 Å, -1.35 e", "1 OH on 1 cation at 2.16 Å, -0.70 e", "2 OH on 2 cations at 2.20 Å, -0.69 e", "1 OH2 on 1 cation at 2.28 Å, -0.02 e"], "bottom": ["1 O on 2 cations at 2.03 Å, -1.30 e", "3 OH on 2 cations at 2.18 Å, -0.69 e"]}, "cell_A": [[5.062, 0.0, 0.0], [0.0, 5.273, 0.0], [0.0, 0.0, 31.4]], "fractional_positions": {"H": "0.9328 0.1509 0.7765; 0.4678 0.3084 0.7666; 0.9837 0.7497 0.7622; 0.8228 0.4985 0.7496; 0.3032 0.9434 0.7471; 0.7966 0.9957 0.2604; 0.2876 0.3961 0.2539; 0.5255 0.7432 0.2235", "O": "0.0038 0.5633 0.7553; 0.9793 0.0400 0.7535; 0.5388 0.3398 0.7387; 0.4470 0.8364 0.7363; 0.9326 0.3566 0.6745; 0.0520 0.8516 0.6730; 0.4527 0.2339 0.6592; 0.5389 0.7317 0.6581; 0.9277 0.1328 0.5944; 0.0696 0.6322 0.5942; 0.4600 0.2691 0.5773; 0.5366 0.7691 0.5770; 0.9246 0.3707 0.5146; 0.0711 0.8695 0.5142; 0.4579 0.2336 0.4959; 0.5383 0.7344 0.4957; 0.9230 0.1288 0.4348; 0.0745 0.6277 0.4340; 0.4584 0.2660 0.4150; 0.5407 0.7642 0.4145; 0.0849 0.8792 0.3558; 0.9222 0.3735 0.3544; 0.4618 0.2342 0.3342; 0.5478 0.7382 0.3328; 0.0798 0.6279 0.2794; 0.9144 0.1200 0.2746; 0.4307 0.2697 0.2534; 0.5729 0.7747 0.2527", "Zr": "0.7284 0.0328 0.6978; 0.2651 0.5369 0.6963; 0.7352 0.4698 0.6166; 0.2620 0.9697 0.6166; 0.7314 0.0317 0.5355; 0.2662 0.5314 0.5355; 0.7319 0.4693 0.4550; 0.2668 0.9677 0.4546; 0.7355 0.0333 0.3748; 0.2670 0.5316 0.3737; 0.2745 0.9576 0.2938; 0.7320 0.4662 0.2933"}}, "notes_on_the_results": {"doubts": ["The bare film leaves this phase, so the energy of the change from it includes that, and is only rough. "]}, "run_times": ["a crystal's r²SCAN+rVV10 relaxation in VASP, with steps from PET-MAD, 2 runs (12 atoms): 274 to 1,361 s each on 16 vCPUs (AMD EPYC).", "a search of the faces with the learned potential PET-MAD, 5 runs (36 to 48 atoms): 276 to 636 s each on 16 vCPUs (AMD EPYC, Intel Xeon).", "a film's r²SCAN+rVV10 relaxation in VASP, with steps from PET-MAD, 15 runs (36 to 48 atoms): 400 to 2,523 s each on 16 vCPUs (AMD EPYC, Intel Xeon).", "relaxations with the learned potential PET-MAD, 3 runs (36 to 48 atoms): 28 to 82 s each on 8 vCPUs (AMD EPYC, Intel Xeon).", "a film's single points in VASP, in r²SCAN+rVV10, r²SCAN, PBEsol and the LDA, with Bader's charges by critic2, 2 runs (36 to 48 atoms): 558 to 707 s each on 16 vCPUs (AMD EPYC).", "a film's one-shot HSE06 single point in VASP, after one in r²SCAN+rVV10, 2 runs (36 to 48 atoms): 393 to 739 s each on 16 vCPUs (AMD EPYC).", "a film's HSE06 single point in VASP, after one in r²SCAN+rVV10, 2 runs (36 to 48 atoms): 1,813 to 3,151 s each on 32 vCPUs (AMD EPYC).", "a crystal's single points in VASP, in r²SCAN+rVV10, r²SCAN, PBEsol and the LDA, with Bader's charges by critic2 (12 atoms): 222 s on 8 vCPUs (AMD EPYC).", "a crystal's one-shot HSE06 single point in VASP, after one in r²SCAN+rVV10, 3 runs (12 atoms): 152 to 197 s each on 8 vCPUs (AMD EPYC).", "a crystal's HSE06 single point in VASP, after one in r²SCAN+rVV10 (12 atoms): 718 s on 16 vCPUs (AMD EPYC).", "a crystal's single points in VASP, in r²SCAN+rVV10, r²SCAN, PBEsol and the LDA, with Bader's charges by critic2, 2 runs (12 atoms): 179 to 240 s each on 16 vCPUs (AMD EPYC).", "a crystal's HSE06 single point in VASP, after one in r²SCAN+rVV10, 2 runs (12 atoms): 1,148 to 1,197 s each on 32 vCPUs (AMD EPYC).", "a molecule's r²SCAN+rVV10 relaxation in VASP, and its single points in the other functionals (3 atoms): 457 s on 16 vCPUs (AMD EPYC)."]}